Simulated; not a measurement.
{"material": "amorphous Al₀.₉Si₀.₁O₁.₅₅ on Ge", "family": "amorphous insulators on silicon, germanium and other cubic channels", "design": {"channel": "Ge", "host": "Al", "guest": "Si", "share": 0.1, "nitrogen": 0}, "what": "one periodic stack of amorphous Al₀.₉Si₀.₁O₁.₅₅ and Ge(001), with two interfaces", "formula": "Al54Ge88O109Si6", "method": "A stack is periodic, with two abrupt interfaces on Ge(001), and has no native oxide, interlayer, hydrogen or fixed charge. The insulator has just enough extra anions to take the electrons of the faces' cut bonds. The insulator was melted and quenched between the faces by the learned potential PET-MAD, with every mass set to 25 u, under restraints that keep the channel whole, its back bonds free of anions, the anions apart and the film unpolarised. Then r²SCAN relaxed it for up to about eight steps at one k-point, with the channel's inner planes held, and lined up the two sides by the potentials at their atoms. The insulator's edges are medians over 6 cells of the glass alone, which PET-MAD quenched and r²SCAN relaxed. They are from PBE0 with 1/ε∞ of exact exchange, in one snapshot of PET-MAD's zero-point and 300 K vibrations. The channel's edges are HSE06's at r²SCAN's lattice, with the valence edge raised as spin–orbit coupling raises r²SCAN's. The code is our DFT code, but for the channel's lattice and spin–orbit shift and the glass's ε∞, which are VASP's.", "check_against_measurements": {"summary": "This method failed its check, against internal photoemission from one group on 12 channels and photoemission from seven groups on silicon. Between channels, a change in the insulator's conduction edge over the channel's valence edge was 0.68 eV off (root mean square), where 0.5 was allowed and predicting no change gives 0.70. A change of insulator was 0.69 eV off for electrons, against 0.64, and 0.87 for holes, against 0.92. Without silica, both were about twice as far off as predicting no change. Against internal photoemission, the conduction edges of insulators other than silica lay 0.5 eV too low on silicon, on average, and 0.5 eV too high on germanium. Barriers for holes were 0.7 eV too high on average, and Al₂O₃'s and HfO₂'s on silicon 0.9 to 2.3 eV too high. Nine of the alloy channels weren't compared, SiGe among them. The channel's gap, which the barrier for electrons subtracts, is unchecked, as are the density, the permittivity and the bonds.", "properties": {}}, "caveats": ["The potential feels no long-range field, and it sets where the ions near the interface end up, and so the interface's dipole. Melting eight pairs again in r²SCAN moved their mean barriers by up to 0.7 eV, and the standard errors leave that out.", "A stack has a gap if r²SCAN gives it over 0.3 eV at its one k-point. The others are averaged in, and the mean is unsound if they are the majority.", "By our own rule, a cell is partly crystallised if its cations' strongest Bragg peak is over half a perfect crystal's. Glassy ones have 0.15 to 0.4 of it, and some lie between.", "The hybrid's gaps of these glasses can miss those of real films by about 2 eV either way. Silica's is 9.9 eV against a measured 8.9 (Afanas'ev and Stesmans, 2000)."], "against_photoemission": "This very pair wasn't compared. In the check's Al₂O₃ on Ge, the insulator's conduction edge over the channel's valence edge is 0.58 eV above one group's measured value, and the barrier for holes is 0.48 eV above what follows from that group's gap of the insulator. This design may miss by another amount.", "this_stack": {"electron_barrier_ev": 2.465, "hole_barrier_ev": 4.415, "r2scan_gap_at_one_k_point_ev": 0.917}, "mean_of_all_stacks": {"electron_barrier_ev": 2.883, "hole_barrier_ev": 3.999, "percent_with_a_gap": 90.0}, "partly_crystallised": false, "strongest_bragg_peak_of_the_cations": 0.289, "mean_atom_of_the_channel_faces": {"bonds_to_insulator_anions": 2.062, "bonds_to_insulator_cations": 0.062, "bonds_along_the_face": 0.0, "share_with_under_four_bonds": 0.0}, "largest_force_left_ev_angstrom": 0.04, "quench_ps": 13.8, "structure_from_learned_potential": {"lattice_angstrom": [[11.361, 0.0, 0.0], [0.0, 11.361, 0.0], [0.0, 0.0, 31.76]], "sites_fractional": [["Ge", 0.996, 0.98, 0.4503], ["Ge", 0.2833, 0.2558, 0.4514], ["Ge", 0.9988, 0.5023, 0.4599], ["Ge", 0.2939, 0.7642, 0.4405], ["Ge", 0.5142, 0.9901, 0.4425], ["Ge", 0.7772, 0.2617, 0.4419], ["Ge", 0.4854, 0.4843, 0.4415], ["Ge", 0.7933, 0.778, 0.4358], ["Ge", 0.127, 0.3734, 0.4122], ["Ge", 0.3812, 0.1207, 0.4025], ["Ge", 0.1327, 0.8743, 0.4041], ["Ge", 0.3875, 0.6224, 0.3953], ["Ge", 0.6298, 0.3715, 0.4013], ["Ge", 0.8914, 0.1188, 0.4024], ["Ge", 0.6451, 0.8831, 0.3963], ["Ge", 0.8957, 0.6168, 0.4028], ["Ge", 0.0083, 0.256, 0.3605], ["Ge", 0.2519, 0.0016, 0.3585], ["Ge", 0.0088, 0.7492, 0.3581], ["Ge", 0.2446, 0.496, 0.3598], ["Ge", 0.5017, 0.2489, 0.3577], ["Ge", 0.7606, 0.0119, 0.355], ["Ge", 0.5104, 0.757, 0.3558], ["Ge", 0.7541, 0.5038, 0.359], ["Ge", 0.125, 0.125, 0.313], ["Ge", 0.375, 0.375, 0.313], ["Ge", 0.125, 0.625, 0.313], ["Ge", 0.375, 0.875, 0.313], ["Ge", 0.625, 0.125, 0.313], ["Ge", 0.875, 0.375, 0.313], ["Ge", 0.625, 0.625, 0.313], ["Ge", 0.875, 0.875, 0.313], ["Ge", 0.0, 0.0, 0.2683], ["Ge", 0.25, 0.25, 0.2683], ["Ge", 0.0, 0.5, 0.2683], ["Ge", 0.25, 0.75, 0.2683], ["Ge", 0.5, 0.0, 0.2683], ["Ge", 0.75, 0.25, 0.2683], ["Ge", 0.5, 0.5, 0.2683], ["Ge", 0.75, 0.75, 0.2683], ["Ge", 0.125, 0.375, 0.2236], ["Ge", 0.375, 0.125, 0.2236], ["Ge", 0.125, 0.875, 0.2236], ["Ge", 0.375, 0.625, 0.2236], ["Ge", 0.625, 0.375, 0.2236], ["Ge", 0.875, 0.125, 0.2236], ["Ge", 0.625, 0.875, 0.2236], ["Ge", 0.875, 0.625, 0.2236], ["Ge", 0.0, 0.25, 0.1789], ["Ge", 0.25, 0.0, 0.1789], ["Ge", 0.0, 0.75, 0.1789], ["Ge", 0.25, 0.5, 0.1789], ["Ge", 0.5, 0.25, 0.1789], ["Ge", 0.75, 0.0, 0.1789], ["Ge", 0.5, 0.75, 0.1789], ["Ge", 0.75, 0.5, 0.1789], ["Ge", 0.125, 0.125, 0.1341], ["Ge", 0.375, 0.375, 0.1341], ["Ge", 0.125, 0.625, 0.1341], ["Ge", 0.375, 0.875, 0.1341], ["Ge", 0.625, 0.125, 0.1341], ["Ge", 0.875, 0.375, 0.1341], ["Ge", 0.625, 0.625, 0.1341], ["Ge", 0.875, 0.875, 0.1341], ["Ge", 0.9898, 0.0095, 0.0887], ["Ge", 0.245, 0.2553, 0.0893], ["Ge", 0.9982, 0.5045, 0.0862], ["Ge", 0.2527, 0.746, 0.0876], ["Ge", 0.5041, 0.9924, 0.0898], ["Ge", 0.749, 0.2508, 0.0871], ["Ge", 0.4955, 0.5002, 0.0895], ["Ge", 0.7532, 0.7503, 0.088], ["Ge", 0.125, 0.3834, 0.0404], ["Ge", 0.3737, 0.1193, 0.0516], ["Ge", 0.1222, 0.8808, 0.0501], ["Ge", 0.3809, 0.6234, 0.0405], ["Ge", 0.6198, 0.3768, 0.0454], ["Ge", 0.8666, 0.131, 0.0372], ["Ge", 0.6261, 0.8715, 0.0426], ["Ge", 0.8792, 0.6338, 0.04], ["Ge", 0.019, 0.2421, 0.9956], ["Ge", 0.227, 0.0207, 0.0075], ["Ge", 0.992, 0.7926, 0.9997], ["Ge", 0.2855, 0.4713, 0.9935], ["Ge", 0.484, 0.2449, 0.0053], ["Ge", 0.753, 0.9794, 0.9919], ["Ge", 0.5237, 0.7302, 0.9961], ["Ge", 0.7267, 0.5206, 0.0029], ["O", 0.7755, 0.8278, 0.7725], ["Al", 0.5379, 0.4329, 0.536], ["Al", 0.1143, 0.7025, 0.609], ["O", 0.8833, 0.8778, 0.4666], ["O", 0.1993, 0.5819, 0.8415], ["Al", 0.457, 0.4655, 0.9064], ["Al", 0.288, 0.8645, 0.7677], ["Al", 0.9666, 0.1189, 0.8106], ["O", 0.8684, 0.1682, 0.8491], ["O", 0.7728, 0.37, 0.808], ["O", 0.3433, 0.1623, 0.8341], ["Al", 0.4942, 0.0614, 0.7632], ["O", 0.9889, 0.294, 0.9443], ["Al", 0.1695, 0.6565, 0.5183], ["Si", 0.8105, 0.1916, 0.747], ["O", 0.1127, 0.1246, 0.8277], ["Al", 0.1123, 0.4624, 0.8273], ["O", 0.603, 0.21, 0.8568], ["Al", 0.7339, 0.8676, 0.8994], ["O", 0.4127, 0.6122, 0.6823], ["O", 0.3244, 0.419, 0.7356], ["Al", 0.0723, 0.4047, 0.5521], ["Al", 0.5122, 0.8226, 0.8036], ["O", 0.7434, 0.6811, 0.6289], ["Al", 0.6577, 0.1005, 0.6229], ["O", 0.1702, 0.2117, 0.6482], ["O", 0.9616, 0.4875, 0.8426], ["O", 0.3668, 0.9873, 0.7875], ["Al", 0.9852, 0.7168, 0.9092], ["O", 0.3836, 0.414, 0.558], ["Al", 0.248, 0.8945, 0.5679], ["Al", 0.7385, 0.2393, 0.8314], ["Al", 0.6577, 0.3378, 0.6864], ["Al", 0.274, 0.4848, 0.5904], ["O", 0.6181, 0.7693, 0.8907], ["Al", 0.4671, 0.2748, 0.8349], ["O", 0.309, 0.409, 0.6443], ["O", 0.302, 0.0482, 0.6634], ["O", 0.5049, 0.5414, 0.4932], ["Al", 0.8951, 0.0198, 0.6795], ["O", 0.0874, 0.6332, 0.4732], ["O", 0.5172, 0.0537, 0.7103], ["Al", 0.3672, 0.0916, 0.931], ["O", 0.0919, 0.7795, 0.8746], ["O", 0.1872, 0.344, 0.799], ["O", 0.2082, 0.182, 0.7421], ["O", 0.8463, 0.354, 0.8918], ["O", 0.8007, 0.0324, 0.6347], ["O", 0.5947, 0.4932, 0.5864], ["O", 0.6293, 0.6242, 0.9776], ["O", 0.6398, 0.6656, 0.7183], ["Al", 0.0839, 0.8781, 0.693], ["O", 0.1544, 0.7722, 0.5579], ["Al", 0.257, 0.1178, 0.6153], ["Al", 0.3657, 0.7234, 0.6424], ["Al", 0.169, 0.3948, 0.746], ["O", 0.3044, 0.7116, 0.496], ["Al", 0.2268, 0.1929, 0.7977], ["Al", 0.6225, 0.6388, 0.8615], ["O", 0.6896, 0.462, 0.5111], ["O", 0.8129, 0.3558, 0.5731], ["Al", 0.6648, 0.6162, 0.5081], ["O", 0.486, 0.1582, 0.959], ["Si", 0.1711, 0.3535, 0.6508], ["O", 0.5006, 0.4069, 0.806], ["Al", 0.6194, 0.6512, 0.5887], ["O", 0.6917, 0.6982, 0.465], ["O", 0.3094, 0.4675, 0.9363], ["Al", 0.9808, 0.4328, 0.9039], ["O", 0.8766, 0.6212, 0.7088], ["O", 0.7391, 0.5472, 0.8618], ["Si", 0.8434, 0.7127, 0.5898], ["Al", 0.0753, 0.1116, 0.5386], ["O", 0.9703, 0.6553, 0.5973], ["O", 0.4232, 0.772, 0.7604], ["O", 0.2495, 0.1913, 0.9148], ["Al", 0.9608, 0.6046, 0.7545], ["O", 0.963, 0.4637, 0.5171], ["O", 0.2289, 0.7936, 0.8096], ["O", 0.278, 0.971, 0.956], ["O", 0.5066, 0.7353, 0.6125], ["O", 0.559, 0.7109, 0.5369], ["O", 0.6078, 0.6979, 0.808], ["O", 0.373, 0.1766, 0.5897], ["O", 0.4325, 0.8284, 0.6815], ["Al", 0.6384, 0.1535, 0.5219], ["Al", 0.7229, 0.3505, 0.9273], ["O", 0.3996, 0.893, 0.5451], ["Al", 0.7359, 0.9802, 0.8053], ["Si", 0.9137, 0.8586, 0.7629], ["O", 0.1962, 0.9229, 0.7274], ["O", 0.687, 0.9714, 0.94], ["Al", 0.7165, 0.6824, 0.7687], ["O", 0.0864, 0.0406, 0.4885], ["Al", 0.3723, 0.002, 0.848], ["Si", 0.2053, 0.7181, 0.8512], ["O", 0.2606, 0.6285, 0.6143], ["O", 0.1797, 0.5231, 0.545], ["O", 0.7181, 0.4624, 0.6592], ["Al", 0.195, 0.86, 0.9166], ["O", 0.4518, 0.7847, 0.9526], ["O", 0.5351, 0.9952, 0.6261], ["Al", 0.4697, 0.8813, 0.5957], ["O", 0.1256, 0.4129, 0.6067], ["O", 0.5819, 0.4032, 0.926], ["Si", 0.8244, 0.4875, 0.8281], ["O", 0.7292, 0.1359, 0.7867], ["O", 0.4692, 0.0457, 0.8921], ["O", 0.793, 0.4209, 0.9695], ["O", 0.992, 0.5721, 0.9243], ["O", 0.6895, 0.0787, 0.5677], ["Al", 0.8318, 0.0018, 0.5797], ["O", 0.7102, 0.9836, 0.8608], ["O", 0.1161, 0.7794, 0.6552], ["O", 0.2372, 0.979, 0.8794], ["O", 0.3222, 0.8599, 0.6151], ["O", 0.4313, 0.8537, 0.46], ["Al", 0.489, 0.7175, 0.7145], ["O", 0.9311, 0.8876, 0.7117], ["O", 0.3088, 0.201, 0.5016], ["O", 0.1834, 0.0335, 0.5742], ["O", 0.8584, 0.7882, 0.8976], ["O", 0.8743, 0.8835, 0.983], ["O", 0.0073, 0.0876, 0.9061], ["O", 0.7487, 0.3035, 0.7263], ["Al", 0.3837, 0.2578, 0.5452], ["Al", 0.4403, 0.9825, 0.6732], ["Al", 0.1426, 0.1047, 0.8841], ["O", 0.0733, 0.5064, 0.7675], ["O", 0.9407, 0.0756, 0.5574], ["O", 0.4818, 0.6027, 0.8824], ["O", 0.578, 0.0507, 0.4872], ["Al", 0.8203, 0.3791, 0.5183], ["Al", 0.6275, 0.0921, 0.8991], ["O", 0.9423, 0.2044, 0.7654], ["Al", 0.4614, 0.3563, 0.7579], ["O", 0.5398, 0.2727, 0.5326], ["O", 0.6524, 0.2552, 0.637], ["Al", 0.4543, 0.7582, 0.8978], ["O", 0.3704, 0.386, 0.4526], ["O", 0.7408, 0.1884, 0.9243], ["O", 0.8415, 0.8501, 0.5807], ["O", 0.7583, 0.6485, 0.5547], ["O", 0.44, 0.8534, 0.8499], ["O", 0.1163, 0.3953, 0.6938], ["Al", 0.7533, 0.606, 0.6792], ["O", 0.3584, 0.335, 0.9986], ["O", 0.1198, 0.3807, 0.88], ["O", 0.8263, 0.5831, 0.7865], ["O", 0.8682, 0.3794, 0.4589], ["O", 0.5204, 0.3861, 0.7049], ["Al", 0.897, 0.1965, 0.9051], ["O", 0.2915, 0.7484, 0.8941], ["O", 0.8037, 0.0883, 0.7131], ["O", 0.4766, 0.2098, 0.774], ["O", 0.0767, 0.794, 0.9512], ["Al", 0.255, 0.3446, 0.9027], ["Al", 0.4429, 0.7794, 0.5106], ["Al", 0.39, 0.4607, 0.6879], ["O", 0.3887, 0.3561, 0.8755], ["O", 0.0013, 0.7509, 0.7689], ["Al", 0.1859, 0.0926, 0.6988], ["O", 0.589, 0.9519, 0.7874], ["O", 0.7566, 0.2299, 0.4976], ["O", 0.0995, 0.262, 0.5398], ["Al", 0.706, 0.392, 0.6081], ["O", 0.0527, 0.0295, 0.6753], ["O", 0.9103, 0.9749, 0.7944], ["O", 0.1227, 0.1251, 0.9899]]}, "structure_after_r2scan": {"lattice_angstrom": [[11.361, 0.0, 0.0], [0.0, 11.361, 0.0], [0.0, 0.0, 31.76]], "sites_fractional": [["Ge", 0.9921, 0.978, 0.4506], ["Ge", 0.2836, 0.2558, 0.4518], ["Ge", 0.9925, 0.4975, 0.4599], ["Ge", 0.2905, 0.7652, 0.4404], ["Ge", 0.5112, 0.9885, 0.4428], ["Ge", 0.7718, 0.2612, 0.4422], ["Ge", 0.4798, 0.4852, 0.4427], ["Ge", 0.7897, 0.7768, 0.437], ["Ge", 0.1253, 0.3706, 0.4138], ["Ge", 0.379, 0.1201, 0.4031], ["Ge", 0.1294, 0.8751, 0.4044], ["Ge", 0.3835, 0.6224, 0.3959], ["Ge", 0.6255, 0.3727, 0.4025], ["Ge", 0.8881, 0.119, 0.4032], ["Ge", 0.6435, 0.8819, 0.397], ["Ge", 0.8916, 0.616, 0.4037], ["Ge", 0.0071, 0.2551, 0.3603], ["Ge", 0.2507, 0.0004, 0.358], ["Ge", 0.0065, 0.7471, 0.3582], ["Ge", 0.2424, 0.4934, 0.3597], ["Ge", 0.5005, 0.2481, 0.3576], ["Ge", 0.7589, 0.0106, 0.3549], ["Ge", 0.5087, 0.7561, 0.3558], ["Ge", 0.7525, 0.5026, 0.3589], ["Ge", 0.125, 0.125, 0.313], ["Ge", 0.375, 0.375, 0.313], ["Ge", 0.125, 0.625, 0.313], ["Ge", 0.375, 0.875, 0.313], ["Ge", 0.625, 0.125, 0.313], ["Ge", 0.875, 0.375, 0.313], ["Ge", 0.625, 0.625, 0.313], ["Ge", 0.875, 0.875, 0.313], ["Ge", 0.0, 0.0, 0.2683], ["Ge", 0.25, 0.25, 0.2683], ["Ge", 0.0, 0.5, 0.2683], ["Ge", 0.25, 0.75, 0.2683], ["Ge", 0.5, 0.0, 0.2683], ["Ge", 0.75, 0.25, 0.2683], ["Ge", 0.5, 0.5, 0.2683], ["Ge", 0.75, 0.75, 0.2683], ["Ge", 0.125, 0.375, 0.2236], ["Ge", 0.375, 0.125, 0.2236], ["Ge", 0.125, 0.875, 0.2236], ["Ge", 0.375, 0.625, 0.2236], ["Ge", 0.625, 0.375, 0.2236], ["Ge", 0.875, 0.125, 0.2236], ["Ge", 0.625, 0.875, 0.2236], ["Ge", 0.875, 0.625, 0.2236], ["Ge", 0.0, 0.25, 0.1789], ["Ge", 0.25, 0.0, 0.1789], ["Ge", 0.0, 0.75, 0.1789], ["Ge", 0.25, 0.5, 0.1789], ["Ge", 0.5, 0.25, 0.1789], ["Ge", 0.75, 0.0, 0.1789], ["Ge", 0.5, 0.75, 0.1789], ["Ge", 0.75, 0.5, 0.1789], ["Ge", 0.125, 0.125, 0.1341], ["Ge", 0.375, 0.375, 0.1341], ["Ge", 0.125, 0.625, 0.1341], ["Ge", 0.375, 0.875, 0.1341], ["Ge", 0.625, 0.125, 0.1341], ["Ge", 0.875, 0.375, 0.1341], ["Ge", 0.625, 0.625, 0.1341], ["Ge", 0.875, 0.875, 0.1341], ["Ge", 0.9874, 0.0111, 0.0893], ["Ge", 0.2437, 0.256, 0.0896], ["Ge", 0.9961, 0.5066, 0.0873], ["Ge", 0.2508, 0.7475, 0.0889], ["Ge", 0.5013, 0.9943, 0.0909], ["Ge", 0.7478, 0.2521, 0.0882], ["Ge", 0.493, 0.5008, 0.0899], ["Ge", 0.7512, 0.7523, 0.0884], ["Ge", 0.1184, 0.3824, 0.0418], ["Ge", 0.3713, 0.1187, 0.0518], ["Ge", 0.1201, 0.8812, 0.0514], ["Ge", 0.3753, 0.6253, 0.0417], ["Ge", 0.6187, 0.377, 0.0466], ["Ge", 0.8617, 0.1317, 0.0377], ["Ge", 0.6199, 0.8723, 0.0438], ["Ge", 0.8764, 0.6342, 0.0407], ["Ge", 0.0127, 0.2423, 0.9975], ["Ge", 0.2217, 0.0217, 0.009], ["Ge", 0.9866, 0.7951, 0.0022], ["Ge", 0.278, 0.4723, 0.9969], ["Ge", 0.4805, 0.2475, 0.0066], ["Ge", 0.7466, 0.9795, 0.9944], ["Ge", 0.5179, 0.7303, 0.9984], ["Ge", 0.7225, 0.5226, 0.0048], ["O", 0.7616, 0.8285, 0.7735], ["Al", 0.5298, 0.4322, 0.5364], ["Al", 0.1057, 0.7001, 0.6098], ["O", 0.879, 0.8775, 0.4676], ["O", 0.1876, 0.5792, 0.8448], ["Al", 0.4459, 0.4638, 0.9082], ["Al", 0.2763, 0.8596, 0.7693], ["Al", 0.9526, 0.1193, 0.8121], ["O", 0.8551, 0.1693, 0.8507], ["O", 0.7577, 0.3717, 0.8105], ["O", 0.3283, 0.162, 0.8353], ["Al", 0.4791, 0.0584, 0.7642], ["O", 0.9801, 0.2946, 0.9464], ["Al", 0.1617, 0.6543, 0.5187], ["Si", 0.7982, 0.1894, 0.7481], ["O", 0.0981, 0.1254, 0.8294], ["Al", 0.0994, 0.4621, 0.8287], ["O", 0.5902, 0.2106, 0.8582], ["Al", 0.7221, 0.8689, 0.9015], ["O", 0.4014, 0.6094, 0.6843], ["O", 0.3129, 0.4177, 0.7368], ["Al", 0.0652, 0.4017, 0.5531], ["Al", 0.4989, 0.8226, 0.8057], ["O", 0.7351, 0.679, 0.6307], ["Al", 0.6464, 0.0976, 0.6233], ["O", 0.1608, 0.211, 0.6499], ["O", 0.9491, 0.4881, 0.8441], ["O", 0.355, 0.9825, 0.7898], ["Al", 0.9745, 0.7182, 0.9112], ["O", 0.3758, 0.4131, 0.5591], ["Al", 0.241, 0.8914, 0.5687], ["Al", 0.7249, 0.2391, 0.8325], ["Al", 0.6457, 0.3351, 0.6872], ["Al", 0.2657, 0.4833, 0.5912], ["O", 0.6069, 0.7696, 0.8934], ["Al", 0.4528, 0.2731, 0.8359], ["O", 0.2984, 0.4069, 0.6456], ["O", 0.2902, 0.0458, 0.6639], ["O", 0.4991, 0.5466, 0.4945], ["Al", 0.8839, 0.0169, 0.6805], ["O", 0.0751, 0.6296, 0.4751], ["O", 0.502, 0.0486, 0.7115], ["Al", 0.3556, 0.0945, 0.932], ["O", 0.0802, 0.7791, 0.8761], ["O", 0.1713, 0.3432, 0.7995], ["O", 0.1979, 0.173, 0.7437], ["O", 0.8366, 0.3548, 0.894], ["O", 0.7894, 0.031, 0.636], ["O", 0.5854, 0.4912, 0.5874], ["O", 0.6255, 0.6268, 0.9803], ["O", 0.6287, 0.664, 0.72], ["Al", 0.0746, 0.876, 0.694], ["O", 0.1476, 0.7687, 0.5589], ["Al", 0.2476, 0.1171, 0.6157], ["Al", 0.3566, 0.7206, 0.6437], ["Al", 0.1576, 0.4016, 0.7473], ["O", 0.2956, 0.7108, 0.496], ["Al", 0.2116, 0.1916, 0.7985], ["Al", 0.6108, 0.6399, 0.8638], ["O", 0.6814, 0.4621, 0.5123], ["O", 0.803, 0.3538, 0.5742], ["Al", 0.6562, 0.6168, 0.5094], ["O", 0.4717, 0.1664, 0.9592], ["Si", 0.1604, 0.3535, 0.652], ["O", 0.484, 0.4055, 0.8074], ["Al", 0.6111, 0.6489, 0.5901], ["O", 0.6875, 0.7049, 0.4684], ["O", 0.3002, 0.4612, 0.9396], ["Al", 0.9699, 0.4339, 0.9061], ["O", 0.8652, 0.6184, 0.7104], ["O", 0.7281, 0.5489, 0.8643], ["Si", 0.8346, 0.7105, 0.5912], ["Al", 0.0678, 0.1082, 0.5401], ["O", 0.9617, 0.6528, 0.5984], ["O", 0.4129, 0.7696, 0.7623], ["O", 0.2365, 0.1918, 0.916], ["Al", 0.9476, 0.6061, 0.7564], ["O", 0.956, 0.4575, 0.5185], ["O", 0.2196, 0.7892, 0.8117], ["O", 0.2688, 0.9725, 0.957], ["O", 0.4978, 0.7299, 0.6147], ["O", 0.5518, 0.7135, 0.5392], ["O", 0.5965, 0.6989, 0.8105], ["O", 0.3631, 0.1796, 0.5913], ["O", 0.4212, 0.825, 0.683], ["Al", 0.6315, 0.1529, 0.5223], ["Al", 0.7122, 0.3523, 0.9289], ["O", 0.3907, 0.889, 0.5457], ["Al", 0.722, 0.9803, 0.8068], ["Si", 0.9003, 0.8589, 0.7642], ["O", 0.1857, 0.9124, 0.7291], ["O", 0.6782, 0.9718, 0.9426], ["Al", 0.7031, 0.6828, 0.7705], ["O", 0.0789, 0.036, 0.4906], ["Al", 0.3593, 0.001, 0.8495], ["Si", 0.1939, 0.7161, 0.8535], ["O", 0.252, 0.6259, 0.6159], ["O", 0.1718, 0.5213, 0.5462], ["O", 0.7062, 0.46, 0.6604], ["Al", 0.1836, 0.8617, 0.9182], ["O", 0.4416, 0.7828, 0.9552], ["O", 0.5253, 0.9903, 0.6267], ["Al", 0.4633, 0.8747, 0.5957], ["O", 0.1145, 0.4128, 0.6082], ["O", 0.5706, 0.404, 0.9289], ["Si", 0.8116, 0.4891, 0.8299], ["O", 0.717, 0.1356, 0.7881], ["O", 0.4572, 0.0467, 0.8933], ["O", 0.7846, 0.4233, 0.9703], ["O", 0.9817, 0.5733, 0.9265], ["O", 0.6812, 0.0773, 0.5685], ["Al", 0.8224, 0.0003, 0.5809], ["O", 0.6979, 0.9841, 0.8628], ["O", 0.1048, 0.7782, 0.6557], ["O", 0.2239, 0.9794, 0.8807], ["O", 0.3156, 0.857, 0.616], ["O", 0.4271, 0.8515, 0.4605], ["Al", 0.4774, 0.7151, 0.7161], ["O", 0.9207, 0.8854, 0.7132], ["O", 0.3018, 0.1981, 0.5023], ["O", 0.1758, 0.03, 0.5757], ["O", 0.8472, 0.7902, 0.9011], ["O", 0.8689, 0.8858, 0.9864], ["O", 0.9951, 0.089, 0.9083], ["O", 0.7359, 0.3006, 0.7274], ["Al", 0.3758, 0.2569, 0.5457], ["Al", 0.4277, 0.9782, 0.6734], ["Al", 0.1295, 0.1053, 0.8854], ["O", 0.0627, 0.511, 0.7695], ["O", 0.9343, 0.073, 0.5601], ["O", 0.4706, 0.6024, 0.8851], ["O", 0.5707, 0.0481, 0.4886], ["Al", 0.8118, 0.3783, 0.5192], ["Al", 0.6153, 0.0933, 0.9004], ["O", 0.9287, 0.2058, 0.7673], ["Al", 0.4493, 0.3532, 0.759], ["O", 0.5325, 0.2715, 0.5339], ["O", 0.642, 0.2523, 0.638], ["Al", 0.4427, 0.7586, 0.9003], ["O", 0.3715, 0.3843, 0.4586], ["O", 0.7283, 0.1899, 0.926], ["O", 0.8319, 0.8484, 0.5831], ["O", 0.7499, 0.6462, 0.5564], ["O", 0.4289, 0.8531, 0.8526], ["O", 0.105, 0.3944, 0.6953], ["Al", 0.7423, 0.6036, 0.6805], ["O", 0.3606, 0.3459, 0.0071], ["O", 0.1073, 0.3806, 0.8815], ["O", 0.8131, 0.5839, 0.7885], ["O", 0.8588, 0.3821, 0.4596], ["O", 0.5084, 0.3818, 0.7062], ["Al", 0.8851, 0.1979, 0.9067], ["O", 0.2795, 0.7484, 0.8966], ["O", 0.7945, 0.0842, 0.7151], ["O", 0.4655, 0.2071, 0.7756], ["O", 0.0675, 0.7965, 0.9528], ["Al", 0.2428, 0.3446, 0.9039], ["Al", 0.4357, 0.7767, 0.5107], ["Al", 0.3796, 0.4581, 0.6891], ["O", 0.3775, 0.3548, 0.8774], ["O", 0.986, 0.7509, 0.7722], ["Al", 0.1742, 0.0967, 0.6978], ["O", 0.5755, 0.9523, 0.7896], ["O", 0.75, 0.2294, 0.4981], ["O", 0.0954, 0.2579, 0.5435], ["Al", 0.6956, 0.3896, 0.6089], ["O", 0.0418, 0.0278, 0.6771], ["O", 0.8964, 0.9752, 0.796], ["O", 0.1212, 0.1301, 0.9928]]}, "definitions": "The barrier for holes is the channel's valence edge less the insulator's, and that for electrons is the insulator's conduction edge less the channel's. By our own rule, the glass's valence edge passes over one filled level for every 20 anions, which in oxides usually puts it 0.2 to 0.7 eV under the highest, and with nitrogen can put it further. Its conduction edge passes over up to as many empty levels that are spread over fewer than ten atoms.", "run_times": ["r²SCAN and HSE06 on the channel's crystal in our DFT code (8 atoms): 44 s on 16 vCPUs (Intel Xeon).", "melt, quench and vibrations of the glass with PET-MAD, 6 runs (125 atoms): 2,697 to 4,099 s each on 4 vCPUs (AMD EPYC).", "r²SCAN relaxation of the glass in our DFT code, 6 runs (125 atoms): 99 to 333 s each on 16 vCPUs (AMD EPYC, Intel Xeon).", "levels of the glass in our DFT code, once with HSE06 and twice with dielectric-dependent PBE0, 6 runs (125 atoms): 133 to 356 s each on 16 vCPUs (AMD EPYC, Intel Xeon).", "melt and quench of the insulator on the channel with PET-MAD, 10 runs (257 atoms): 643 to 1,427 s each on 16 vCPUs (AMD EPYC, Intel Xeon).", "r²SCAN relaxation of the stack in our DFT code, 10 runs (257 atoms): 237 to 560 s each on 16 vCPUs (AMD EPYC, Intel Xeon)."]}